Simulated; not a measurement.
{"material": "PtSi on InGaAs₂(001)", "family": "semiconductors under one contact", "design": {"semiconductor": "InGaAs2", "face": "(001)", "contact": "PtSi"}, "name": "PtSi on InGaAs₂(001)", "semiconductor": "InGaAs2", "semiconductor_face": "(001)", "contact": "PtSi", "contact_structure": "MnP type", "contact_space_group": "Pnma", "spin": "none, so any magnetic order is left out", "terminating_element": null, "segregated_element": null, "method": "Periodic cells of alternating semiconductor and contact, each with two interfaces and its own orientation of the contact, which takes the strain. The learned potential PET-MAD chose each cell's endings and arrangement. Our DFT code then relaxed all but the semiconductor's middle in r²SCAN (PAW, 480 eV). A barrier joins r²SCAN's Fermi level to the bulk's HSE06 band edges through the electrostatic potential in that middle, with spin–orbit coupling in the valence edge. It and the interface energy are means of the cell's two interfaces. The interface energy is against the bulk semiconductor and the strained contact, whose strain energy is the learned potential's, at the chemical potentials given, which are in the middle of any range that is left free, and against the pure element for any added atoms. That with no reservoir has each cell at the potentials that favour it least, of those that the two crystals allow with the difference between the two mixed elements held as given. A relaxation has settled once its forces are under 0.12 eV/Å and the next step promises under 0.03 eV, or once they are under 0.35 eV/Å and two steps have gained under 0.03 eV.", "check_against_measurements": {"summary": "The calculated electron barriers were compared with 84 published values, for cleanly laid metals and a few silicides on 16 semiconductors, and their difference between two semiconductors under one contact was 0.42 eV off (root mean square), or 0.38 eV without two partly finished cases. Diamond, SiC, GaN and ZnO were then set aside, as their barriers had been 0.6 to 1.2 eV off in separate checks of changing the contact, and on the other eleven it was 0.30 eV off, against 0.58 eV for predicting none, with barriers that were 0.16 eV too low on average, and nearly 0.4 eV on ZnS, ZnTe and CdTe. The difference between two contacts on one III–V crystal was worse than predicting none, and so was that between two nitrides or other such compounds on Si or Ge. On Ge, counting a later comparison, six of the seven contacts that were calculated under 0.35 eV measure 0.49 to 0.60. The ordered alloys, InAs, GaSb, AlSb, AlP, BP, BAs, BeTe, CdSe, the polar faces of CdS, compound contacts on any of these but Si and Ge, hole barriers, interface energies and the effect of changing the face are unchecked.", "properties": {"electron barrier": {"bar": "missed, with an error in a change of 0.42 eV, against a bar of 0.40 and 1.50 for predicting no change, once two partly finished cases are counted", "least_change_taken_as_resolved": "0.45 eV"}}, "failed": {"a barrier's change between two contacts on one III–V crystal": "an error in a change of 0.22 eV, against a bar of 0.40 and 0.17 for predicting no change", "a barrier's change between two nitrides or other such compounds on Si or Ge": "an error in a change of 0.36 eV, against a bar of 0.40 and 0.26 for predicting no change"}}, "notes": ["arsenic's chemical potential is against its layers as r²SCAN relaxed them, which lie much further apart than in grey arsenic", "every interface is clean and at 0 K; the search lets the outer 3 to 4 Å of each crystal mix, which for a reactive metal can take up most or all of the contact, as that may be only 11 Å thick", "the search is short and can miss the lowest arrangement, and the barriers have no image lowering or band bending", "the k-mesh is shifted to leave out the zone's centre, so states at a band's very edge aren't sampled; a negative barrier means that the Fermi level lies in the band, and its size is rough", "VASP supplied the band edges' small steps from the k-mesh to the true extrema, and the spin–orbit shift", "the two mixed elements' chemical potentials differ as the energies of formation of InAs and GaAs do, or as nearly as the contact allows", "InGaAs₂ is an ordered crystal, which stands for the alloy with equal parts"], "caution": "Some of these results are doubtful; see the notes after them.", "electron_barrier_eV": 0.05, "hole_barrier_eV": 0.47, "hse06_band_gap_eV": 0.52, "interface_energy_J_per_m2": 0.78, "interface_energy_with_no_reservoir_J_per_m2": 1.35, "values_are": "means over the cells", "cells_without_a_result": 0, "barrier_standard_error_eV": 0.07, "barrier_standard_error_is": "from the 0.14 eV by which such a contact's cells usually scatter", "chemical_potentials_against_the_elements_eV": {"In": -0.36, "Ga": -0.49, "As": -0.36, "Pt": -0.69, "Si": -0.69}, "cells": [{"contact_face": "(100)", "contact_strains_percent": [-1.2, -2.4], "area_angstrom2": 103.5, "formula": "As52Ga24In32Pt60Si50", "electron_barrier_eV": 0.02, "hole_barrier_eV": 0.49, "interface_energy_J_per_m2": 0.72, "rough_electron_barriers_at_the_semiconductors_upper_and_lower_faces_from_the_field_in_its_middle_eV": [0.12, -0.07], "k_mesh": [4, 2, 1], "largest_force_eV_per_angstrom": 0.08, "relaxation_settled": true, "thickest_mixed_layer_angstrom": 0.0, "contact_atoms": 110, "contact_atoms_over_3.6_angstrom_from_the_semiconductors": 77, "structure_from_the_learned_potential": {"lattice_angstrom": [[4.154, 4.154, 0.0], [-12.462, 12.462, 0.0], [-1.238, 0.94, 42.65]], "species": ["Pt", "Pt", "Pt", "Pt", "Pt", "Pt", "Pt", "Pt", "Pt", "Pt", "Si", "Si", "Si", "Si", "Si", "Si", "Si", "Si", "Si", "Si", "Pt", "Pt", "Pt", "Pt", "Pt", "Pt", "Pt", "Pt", "Pt", "Pt", "As", "As", "As", "In", "In", "In", "In", "In", "In", "As", "As", "As", "As", "As", "As", "In", "Ga", "Ga", "Ga", "Ga", "Ga", "Ga", "As", "As", "As", "As", "As", "As", "In", "In", "In", "In", "In", "In", "As", "As", "As", "As", "As", "As", "Ga", "Ga", "Ga", "Ga", "Ga", "Ga", "As", "As", "As", "As", "As", "As", "In", "In", "In", "In", "In", "In", "As", "As", "As", "As", "As", "As", "Ga", "Ga", "Ga", "Ga", "Ga", "Ga", "As", "As", "As", "As", "As", "As", "In", "In", "In", "In", "In", "In", "As", "As", "As", "As", "As", "As", "Ga", "Ga", "Ga", "Ga", "Ga", "Ga", "As", "As", "As", "As", "As", "As", "In", "In", "In", "In", "In", "In", "In", "As", "Pt", "Pt", "Pt", "Pt", "Pt", "Pt", "Pt", "Pt", "Pt", "Pt", "Si", "Si", "Si", "Si", "Si", "Si", "Si", "Si", "Si", "Si", "Pt", "Pt", "Pt", "Pt", "Pt", "Pt", "Pt", "Pt", "Pt", "Pt", "Si", "Si", "Si", "Si", "Si", "Si", "Si", "Si", "Si", "Si", "Pt", "Pt", "Pt", "Pt", "Pt", "Pt", "Pt", "Pt", "Pt", "Pt", "Si", "Si", "Si", "Si", "Si", "Si", "Si", "Si", "Si", "Si", "Pt", "Pt", "Pt", "Pt", "Pt", "Pt", "Pt", "Pt", "Pt", "Pt", "Si", "Si", "Si", "Si", "Si", "Si", "Si", "Si", "Si", "Si"], "cartesian_positions_angstrom": [[-0.062, 6.883, -15.693], [-2.529, 9.371, -15.618], [-2.915, 6.546, -15.627], [-7.52, 14.35, -15.6], [2.417, 4.376, -15.633], [-10.378, 13.984, -15.632], [-7.889, 11.48, -15.562], [-5.035, 11.85, -15.53], [-5.397, 9.014, -15.388], [-0.433, 4.03, -15.501], [-2.626, 4.362, -14.529], [-0.154, 1.849, -14.591], [-10.08, 11.82, -14.466], [-5.075, 6.832, -14.46], [-7.595, 9.255, -14.361], [-9.369, 15.194, -13.735], [-1.84, 7.649, -13.667], [-6.851, 12.56, -13.647], [0.474, 5.212, -13.62], [-4.47, 10.097, -13.417], [-2.198, 9.833, -12.838], [0.321, 7.381, -12.845], [-3.364, 6.042, -12.833], [-7.211, 14.803, -12.8], [-10.979, 13.612, -12.868], [2.742, 4.968, -12.824], [-8.403, 10.945, -12.779], [-4.765, 12.294, -12.634], [-6.05, 8.551, -12.43], [-1.185, 3.946, -12.408], [-8.78, 13.126, -11.612], [-3.698, 8.2, -11.552], [1.116, 3.403, -11.654], [-12.206, 12.327, -10.774], [-6.119, 10.658, -10.678], [-9.806, 9.8, -10.611], [1.901, 6.431, -10.542], [-2.118, 5.732, -10.459], [-6.266, 6.628, -10.333], [-7.963, 14.651, -8.574], [-0.288, 1.989, -8.538], [-0.073, 6.207, -8.795], [-4.193, 10.441, -8.759], [-4.151, 6.198, -8.753], [-8.102, 10.4, -8.741], [-10.359, 14.465, -9.525], [-8.224, 8.314, -7.333], [-8.241, 12.424, -7.302], [-4.239, 4.161, -7.355], [-4.11, 8.32, -7.382], [-0.028, -0.016, -7.098], [-0.072, 4.188, -7.308], [-6.167, 12.476, -5.943], [-10.328, 12.481, -5.905], [-2.095, 8.301, -5.939], [-6.175, 8.305, -5.95], [1.994, 4.137, -5.891], [-2.144, 4.151, -5.955], [-6.231, 10.385, -4.323], [-10.385, 10.385, -4.323], [-2.077, 6.231, -4.323], [-6.231, 6.231, -4.323], [2.077, 2.077, -4.323], [-2.077, 2.077, -4.323], [-4.154, 10.385, -2.726], [-8.308, 10.385, -2.726], [0.0, 6.231, -2.726], [-4.154, 6.231, -2.726], [-8.308, 14.54, -2.726], [0.0, 2.077, -2.726], [-8.308, 8.308, -1.363], [-8.308, 12.462, -1.363], [-4.154, 4.154, -1.363], [-4.154, 8.308, -1.363], [0.0, 0.0, -1.363], [0.0, 4.154, -1.363], [-6.231, 12.462, 0.0], [-10.385, 12.462, 0.0], [-2.077, 8.308, 0.0], [-6.231, 8.308, 0.0], [2.077, 4.154, 0.0], [-2.077, 4.154, 0.0], [-6.231, 10.385, 1.597], [-10.385, 10.385, 1.597], [-2.077, 6.231, 1.597], [-6.231, 6.231, 1.597], [2.077, 2.077, 1.597], [-2.077, 2.077, 1.597], [-4.154, 10.385, 3.195], [-8.308, 10.385, 3.195], [0.0, 6.231, 3.195], [-4.154, 6.231, 3.195], [-8.308, 14.54, 3.195], [0.0, 2.077, 3.195], [-8.308, 8.308, 4.557], [-8.308, 12.462, 4.557], [-4.154, 4.154, 4.557], [-4.154, 8.308, 4.557], [0.0, 0.0, 4.557], [0.0, 4.154, 4.557], [-6.232, 12.459, 5.907], [-10.394, 12.462, 5.935], [-2.072, 8.31, 5.924], [-6.232, 8.309, 5.908], [2.081, 4.16, 5.945], [-2.073, 4.122, 5.936], [-6.235, 10.385, 7.5], [-2.056, 6.217, 7.497], [-6.249, 14.521, 7.513], [-2.096, 10.4, 7.511], [2.062, 2.08, 7.538], [-2.067, 2.066, 7.579], [-4.141, 6.267, 9.061], [-8.31, 10.349, 9.092], [-8.314, 14.454, 9.123], [-4.176, 10.433, 9.105], [-0.02, 6.22, 9.169], [0.017, 2.087, 9.204], [-4.171, 8.35, 10.42], [-8.268, 16.538, 10.448], [-4.187, 4.209, 10.424], [-8.259, 12.352, 10.51], [-8.326, 8.335, 10.526], [-0.006, 4.175, 10.621], [-2.086, 8.436, 11.796], [-6.188, 8.184, 11.824], [2.194, 4.094, 11.865], [-10.376, 12.28, 11.88], [-6.247, 12.489, 11.936], [-2.234, 4.264, 11.926], [-5.828, 10.274, 13.343], [-10.291, 14.373, 13.402], [-2.439, 6.459, 13.467], [-5.956, 6.175, 13.66], [-6.7, 14.565, 13.734], [0.889, 7.278, 14.071], [3.183, 5.003, 14.154], [-8.345, 8.465, 14.5], [-3.901, 10.293, 15.45], [-4.202, 7.311, 15.494], [-8.746, 15.116, 15.542], [-9.179, 12.319, 15.684], [0.746, 2.362, 15.652], [-1.333, 7.705, 15.691], [-1.754, 4.886, 15.738], [-6.359, 12.818, 15.802], [-6.75, 9.91, 15.825], [1.06, 5.294, 15.837], [-11.38, 12.602, 16.375], [-6.373, 7.644, 16.356], [-3.956, 5.186, 16.446], [-1.423, 2.724, 16.558], [-8.939, 10.228, 16.635], [-3.062, 8.641, 17.175], [1.988, 3.606, 17.293], [-8.054, 13.56, 17.423], [-5.518, 11.147, 17.437], [-0.563, 6.155, 17.456], [-3.305, 10.809, 18.323], [-8.325, 15.814, 18.369], [-4.639, 7.061, 18.39], [-0.887, 8.39, 18.44], [0.343, 2.059, 18.473], [-5.841, 13.319, 18.581], [1.653, 5.835, 18.538], [-9.641, 12.009, 18.585], [-2.158, 4.559, 18.553], [-7.146, 9.541, 18.587], [-7.452, 11.713, 19.514], [-9.932, 14.218, 19.422], [0.04, 4.219, 19.451], [-2.485, 6.762, 19.397], [-4.914, 9.22, 19.383], [-10.77, 10.858, 20.377], [-0.778, 0.876, 20.289], [-3.303, 3.374, 20.311], [-5.775, 5.905, 20.249], [-8.27, 8.356, 20.348], [-6.31, 12.806, 21.373], [-8.818, 15.306, 21.279], [1.168, 5.322, 21.316], [-1.347, 7.835, 21.256], [-3.81, 10.306, 21.246], [-9.151, 12.455, 21.436], [0.82, 2.474, 21.346], [-1.682, 4.975, 21.364], [-4.182, 7.485, 21.317], [-6.662, 9.965, 21.404], [-8.857, 10.252, 22.392], [-11.371, 12.741, 22.357], [-1.383, 2.779, 22.327], [-3.894, 5.294, 22.293], [-6.379, 7.752, 22.329], [-8.031, 13.575, 23.255], [1.928, 3.612, 23.195], [-0.573, 6.123, 23.176], [-3.076, 8.621, 23.17], [-5.558, 11.081, 23.241], [-5.836, 13.285, 24.228], [-8.348, 15.784, 24.191], [1.62, 5.835, 24.161], [-0.868, 8.34, 24.112], [-3.354, 10.812, 24.176], [-9.643, 11.963, 24.286], [0.322, 2.005, 24.22], [-2.173, 4.52, 24.232], [-4.677, 7.025, 24.209], [-7.159, 9.494, 24.32], [-7.426, 11.677, 25.285], [-9.931, 14.166, 25.237], [0.025, 4.212, 25.195], [-2.465, 6.718, 25.167], [-4.952, 9.211, 25.239], [-10.724, 10.811, 26.143], [-0.779, 0.864, 26.076], [-3.266, 3.386, 26.072], [-5.756, 5.877, 26.071], [-8.236, 8.372, 26.18]]}, "structure_relaxed_in_r2scan": {"lattice_angstrom": [[4.154, 4.154, 0.0], [-12.462, 12.462, 0.0], [-1.219, 0.894, 42.572]], "species": ["Pt", "Pt", "Pt", "Pt", "Pt", "Pt", "Pt", "Pt", "Pt", "Pt", "Si", "Si", "Si", "Si", "Si", "Si", "Si", "Si", "Si", "Si", "Pt", "Pt", "Pt", "Pt", "Pt", "Pt", "Pt", "Pt", "Pt", "Pt", "As", "As", "As", "In", "In", "In", "In", "In", "In", "As", "As", "As", "As", "As", "As", "In", "Ga", "Ga", "Ga", "Ga", "Ga", "Ga", "As", "As", "As", "As", "As", "As", "In", "In", "In", "In", "In", "In", "As", "As", "As", "As", "As", "As", "Ga", "Ga", "Ga", "Ga", "Ga", "Ga", "As", "As", "As", "As", "As", "As", "In", "In", "In", "In", "In", "In", "As", "As", "As", "As", "As", "As", "Ga", "Ga", "Ga", "Ga", "Ga", "Ga", "As", "As", "As", "As", "As", "As", "In", "In", "In", "In", "In", "In", "As", "As", "As", "As", "As", "As", "Ga", "Ga", "Ga", "Ga", "Ga", "Ga", "As", "As", "As", "As", "As", "As", "In", "In", "In", "In", "In", "In", "In", "As", "Pt", "Pt", "Pt", "Pt", "Pt", "Pt", "Pt", "Pt", "Pt", "Pt", "Si", "Si", "Si", "Si", "Si", "Si", "Si", "Si", "Si", "Si", "Pt", "Pt", "Pt", "Pt", "Pt", "Pt", "Pt", "Pt", "Pt", "Pt", "Si", "Si", "Si", "Si", "Si", "Si", "Si", "Si", "Si", "Si", "Pt", "Pt", "Pt", "Pt", "Pt", "Pt", "Pt", "Pt", "Pt", "Pt", "Si", "Si", "Si", "Si", "Si", "Si", "Si", "Si", "Si", "Si", "Pt", "Pt", "Pt", "Pt", "Pt", "Pt", "Pt", "Pt", "Pt", "Pt", "Si", "Si", "Si", "Si", "Si", "Si", "Si", "Si", "Si", "Si"], "cartesian_positions_angstrom": [[-0.014, 6.863, -15.665], [-2.448, 9.334, -15.632], [-2.891, 6.498, -15.636], [-7.45, 14.307, -15.606], [2.506, 4.354, -15.604], [-10.344, 13.957, -15.581], [-7.852, 11.424, -15.576], [-4.969, 11.824, -15.532], [-5.341, 8.974, -15.389], [-0.381, 3.993, -15.444], [-2.569, 4.369, -14.496], [-0.103, 1.847, -14.504], [-10.047, 11.822, -14.464], [-5.049, 6.832, -14.415], [-7.533, 9.256, -14.366], [-9.359, 15.223, -13.714], [-1.787, 7.712, -13.712], [-6.828, 12.58, -13.679], [0.497, 5.299, -13.605], [-4.477, 10.074, -13.405], [-2.216, 9.854, -12.843], [0.341, 7.467, -12.808], [-3.278, 6.127, -12.86], [-7.202, 14.81, -12.836], [-10.925, 13.66, -12.792], [2.731, 4.971, -12.798], [-8.39, 10.972, -12.837], [-4.724, 12.291, -12.708], [-6.041, 8.58, -12.378], [-1.127, 4.007, -12.376], [-8.673, 13.071, -11.525], [-3.689, 8.215, -11.478], [1.128, 3.4, -11.586], [-12.163, 12.254, -10.788], [-6.103, 10.71, -10.664], [-9.799, 9.711, -10.674], [1.984, 6.451, -10.537], [-2.121, 5.732, -10.453], [-6.26, 6.616, -10.331], [-8.017, 14.637, -8.521], [-0.279, 1.974, -8.495], [-0.048, 6.218, -8.814], [-4.183, 10.444, -8.736], [-4.153, 6.183, -8.736], [-8.124, 10.414, -8.764], [-10.379, 14.438, -9.539], [-8.238, 8.33, -7.341], [-8.262, 12.416, -7.295], [-4.242, 4.149, -7.348], [-4.121, 8.315, -7.383], [-0.058, -0.037, -7.07], [-0.072, 4.204, -7.318], [-6.18, 12.472, -5.941], [-10.345, 12.475, -5.897], [-2.102, 8.297, -5.936], [-6.183, 8.308, -5.95], [1.964, 4.145, -5.875], [-2.145, 4.155, -5.957], [-6.231, 10.385, -4.323], [-10.385, 10.385, -4.323], [-2.077, 6.231, -4.323], [-6.231, 6.231, -4.323], [2.077, 2.077, -4.323], [-2.077, 2.077, -4.323], [-4.154, 10.385, -2.726], [-8.308, 10.385, -2.726], [0.0, 6.231, -2.726], [-4.154, 6.231, -2.726], [-8.308, 14.54, -2.726], [0.0, 2.077, -2.726], [-8.308, 8.308, -1.363], [-8.308, 12.462, -1.363], [-4.154, 4.154, -1.363], [-4.154, 8.308, -1.363], [0.0, 0.0, -1.363], [0.0, 4.154, -1.363], [-6.231, 12.462, 0.0], [-10.385, 12.462, 0.0], [-2.077, 8.308, 0.0], [-6.231, 8.308, 0.0], [2.077, 4.154, 0.0], [-2.077, 4.154, 0.0], [-6.231, 10.385, 1.597], [-10.385, 10.385, 1.597], [-2.077, 6.231, 1.597], [-6.231, 6.231, 1.597], [2.077, 2.077, 1.597], [-2.077, 2.077, 1.597], [-4.154, 10.385, 3.195], [-8.308, 10.385, 3.195], [0.0, 6.231, 3.195], [-4.154, 6.231, 3.195], [-8.308, 14.54, 3.195], [0.0, 2.077, 3.195], [-8.308, 8.308, 4.557], [-8.308, 12.462, 4.557], [-4.154, 4.154, 4.557], [-4.154, 8.308, 4.557], [0.0, 0.0, 4.557], [0.0, 4.154, 4.557], [-6.234, 12.463, 5.891], [-10.399, 12.482, 5.928], [-2.072, 8.321, 5.92], [-6.229, 8.314, 5.9], [2.078, 4.174, 5.94], [-2.073, 4.13, 5.936], [-6.233, 10.394, 7.486], [-2.053, 6.231, 7.501], [-6.265, 14.529, 7.487], [-2.075, 10.412, 7.515], [2.046, 2.103, 7.547], [-2.069, 2.077, 7.596], [-4.129, 6.293, 9.077], [-8.327, 10.369, 9.051], [-8.318, 14.472, 9.105], [-4.173, 10.469, 9.081], [-0.028, 6.261, 9.183], [0.007, 2.118, 9.226], [-4.164, 8.398, 10.407], [-8.241, 16.548, 10.453], [-4.189, 4.25, 10.466], [-8.293, 12.368, 10.467], [-8.341, 8.372, 10.496], [-0.029, 4.228, 10.634], [-2.104, 8.494, 11.8], [-6.197, 8.265, 11.766], [2.184, 4.116, 11.829], [-10.357, 12.263, 11.89], [-6.287, 12.489, 11.875], [-2.247, 4.288, 11.999], [-5.887, 10.32, 13.356], [-10.398, 14.418, 13.36], [-2.516, 6.528, 13.481], [-5.941, 6.301, 13.591], [-6.839, 14.48, 13.677], [0.841, 7.228, 14.113], [3.264, 5.042, 14.066], [-8.319, 8.482, 14.427], [-3.87, 10.296, 15.41], [-4.238, 7.293, 15.539], [-8.754, 15.135, 15.476], [-9.128, 12.326, 15.755], [0.776, 2.292, 15.719], [-1.372, 7.675, 15.711], [-1.716, 4.828, 15.778], [-6.277, 12.793, 15.802], [-6.716, 9.875, 15.847], [1.147, 5.19, 15.783], [-11.351, 12.527, 16.338], [-6.413, 7.614, 16.377], [-3.945, 5.137, 16.363], [-1.414, 2.64, 16.501], [-8.905, 10.208, 16.646], [-3.087, 8.652, 17.17], [1.988, 3.564, 17.331], [-8.005, 13.558, 17.387], [-5.527, 11.127, 17.449], [-0.496, 6.122, 17.38], [-3.341, 10.798, 18.343], [-8.325, 15.769, 18.332], [-4.63, 7.046, 18.375], [-0.895, 8.352, 18.387], [0.351, 2.054, 18.507], [-5.88, 13.312, 18.584], [1.654, 5.808, 18.511], [-9.646, 11.996, 18.583], [-2.142, 4.551, 18.537], [-7.163, 9.551, 18.593], [-7.465, 11.698, 19.515], [-9.92, 14.183, 19.436], [0.049, 4.204, 19.447], [-2.475, 6.735, 19.379], [-4.926, 9.175, 19.404], [-10.724, 10.794, 20.364], [-0.728, 0.798, 20.264], [-3.228, 3.29, 20.267], [-5.706, 5.82, 20.213], [-8.212, 8.245, 20.292], [-6.203, 12.703, 21.328], [-8.746, 15.232, 21.273], [1.272, 5.228, 21.303], [-1.234, 7.724, 21.211], [-3.714, 10.197, 21.243], [-9.082, 12.37, 21.405], [0.884, 2.38, 21.339], [-1.577, 4.851, 21.319], [-4.087, 7.373, 21.284], [-6.577, 9.841, 21.346], [-8.782, 10.19, 22.352], [-11.313, 12.688, 22.359], [-1.329, 2.709, 22.335], [-3.81, 5.221, 22.272], [-6.305, 7.671, 22.31], [-8.04, 13.603, 23.183], [1.906, 3.63, 23.177], [-0.594, 6.132, 23.119], [-3.08, 8.62, 23.113], [-5.559, 11.087, 23.162], [-5.886, 13.32, 24.155], [-8.396, 15.815, 24.164], [1.54, 5.867, 24.136], [-0.919, 8.362, 24.068], [-3.398, 10.825, 24.147], [-9.666, 12.002, 24.222], [0.281, 2.038, 24.19], [-2.21, 4.549, 24.166], [-4.702, 7.061, 24.167], [-7.184, 9.514, 24.233], [-7.417, 11.672, 25.214], [-9.951, 14.162, 25.188], [-0.01, 4.209, 25.195], [-2.464, 6.709, 25.133], [-4.985, 9.206, 25.198], [-10.664, 10.731, 26.048], [-0.722, 0.801, 26.024], [-3.205, 3.334, 26.025], [-5.696, 5.8, 25.99], [-8.177, 8.302, 26.083]]}}, {"contact_face": "(010)", "contact_strains_percent": [4.7, -1.2], "area_angstrom2": 69.0, "formula": "As32Ga17In16Pt32Si31", "electron_barrier_eV": 0.18, "hole_barrier_eV": 0.34, "interface_energy_J_per_m2": 0.79, "k_mesh": [4, 4, 1], "largest_force_eV_per_angstrom": 0.098, "relaxation_settled": true, "thickest_mixed_layer_angstrom": 0.3, "contact_atoms": 63, "contact_atoms_over_3.6_angstrom_from_the_semiconductors": 40, "structure_from_the_learned_potential": {"lattice_angstrom": [[8.308, 0.0, 0.0], [0.0, 8.308, 0.0], [-4.091, 4.013, 37.792]], "species": ["Pt", "Pt", "Si", "Si", "Si", "Si", "Pt", "Pt", "Pt", "Pt", "Si", "Si", "Si", "Si", "Pt", "Pt", "As", "As", "In", "In", "In", "In", "As", "As", "As", "As", "Ga", "Ga", "Ga", "Ga", "As", "As", "As", "As", "In", "In", "In", "In", "As", "As", "As", "As", "Ga", "Ga", "Ga", "Ga", "As", "As", "As", "As", "In", "In", "In", "In", "As", "As", "As", "As", "Ga", "Ga", "Ga", "Ga", "As", "As", "As", "As", "In", "In", "In", "In", "As", "As", "As", "As", "Ga", "Ga", "Ga", "Ga", "As", "As", "Pt", "Pt", "Ga", "Si", "Si", "Pt", "Si", "Pt", "Pt", "Pt", "Si", "Si", "Si", "Si", "Pt", "Pt", "Si", "Si", "Pt", "Pt", "Si", "Si", "Pt", "Pt", "Pt", "Pt", "Si", "Si", "Si", "Si", "Pt", "Pt", "Si", "Si", "Pt", "Pt", "Si", "Si", "Pt", "Pt", "Pt", "Pt", "Si", "Si", "Si", "Si", "Pt", "Pt"], "cartesian_positions_angstrom": [[1.814, 4.141, -14.697], [5.97, 8.295, -14.695], [1.019, 1.782, -14.48], [1.652, 6.601, -14.315], [5.173, 5.936, -14.478], [5.806, 2.447, -14.316], [3.431, 1.6, -14.186], [7.586, 5.754, -14.185], [7.586, 1.564, -12.9], [3.432, 5.717, -12.9], [4.311, 8.003, -12.856], [0.157, 3.848, -12.858], [3.788, 3.366, -12.679], [7.942, 7.52, -12.678], [1.895, 8.205, -12.392], [6.049, 4.051, -12.392], [1.94, 4.109, -11.29], [6.093, 8.264, -11.29], [2.07, 1.558, -10.261], [6.224, 5.712, -10.26], [6.273, 2.452, -10.214], [2.119, 6.606, -10.214], [4.142, 2.079, -8.683], [8.297, 6.231, -8.683], [0.037, 2.1, -8.644], [4.19, 6.253, -8.644], [-0.05, 0.003, -7.299], [8.36, 4.179, -7.279], [4.206, 0.025, -7.281], [4.105, 4.158, -7.298], [6.237, 8.309, -5.893], [6.23, 4.154, -5.953], [2.076, -0.0, -5.954], [2.083, 4.155, -5.893], [6.231, 6.231, -4.323], [6.231, 2.077, -4.323], [2.077, 6.231, -4.323], [2.077, 2.077, -4.323], [0.0, 6.231, -2.726], [8.308, 2.077, -2.726], [4.154, 6.231, -2.726], [4.154, 2.077, -2.726], [0.0, 0.0, -1.363], [8.308, 4.154, -1.363], [4.154, 0.0, -1.363], [4.154, 4.154, -1.363], [6.231, 8.308, 0.0], [6.231, 4.154, 0.0], [2.077, 0.0, 0.0], [2.077, 4.154, 0.0], [6.231, 6.231, 1.597], [6.231, 2.077, 1.597], [2.077, 6.231, 1.597], [2.077, 2.077, 1.597], [0.0, 6.231, 3.195], [8.308, 2.077, 3.195], [4.154, 6.231, 3.195], [4.154, 2.077, 3.195], [0.0, 0.0, 4.557], [8.308, 4.154, 4.557], [4.154, 0.0, 4.557], [4.154, 4.154, 4.557], [6.231, 8.301, 5.965], [6.23, 4.161, 5.893], [2.079, -0.006, 5.888], [2.078, 4.142, 5.966], [6.251, 2.129, 7.512], [2.083, 6.277, 7.519], [2.08, 2.01, 7.531], [6.226, 6.177, 7.545], [4.174, 2.096, 9.114], [0.014, 6.252, 9.128], [-0.001, 2.051, 9.13], [4.138, 6.223, 9.151], [0.323, 4.163, 10.465], [4.472, 0.037, 10.489], [3.692, 4.136, 10.53], [7.816, 8.306, 10.544], [6.222, 3.943, 11.326], [2.023, 8.175, 11.34], [1.975, 3.988, 12.367], [6.123, 8.202, 12.387], [5.293, 5.866, 12.622], [1.276, 1.728, 12.728], [1.712, 6.387, 12.893], [7.778, 5.483, 12.906], [5.905, 2.24, 12.92], [3.613, 1.365, 12.975], [7.814, 1.344, 14.234], [3.533, 5.52, 14.323], [0.343, 3.732, 14.338], [4.471, 7.855, 14.332], [7.934, 7.231, 14.479], [3.829, 3.115, 14.546], [1.994, 8.055, 14.741], [6.186, 3.869, 14.747], [5.87, 2.237, 16.4], [1.715, 6.395, 16.381], [7.679, 5.614, 16.399], [3.532, 1.458, 16.419], [1.078, 1.638, 16.15], [5.23, 5.785, 16.124], [6.102, 8.144, 16.072], [1.931, 3.98, 16.12], [6.166, 3.911, 18.182], [2.02, 8.057, 18.173], [7.96, 7.237, 18.117], [3.803, 3.09, 18.127], [4.457, 7.871, 17.91], [0.281, 3.715, 17.932], [7.766, 1.346, 17.887], [3.622, 5.511, 17.89], [5.874, 2.283, 19.908], [1.723, 6.439, 19.904], [7.666, 5.608, 19.948], [3.507, 1.457, 19.95], [1.089, 1.64, 19.706], [5.248, 5.802, 19.71], [6.064, 8.163, 19.656], [1.907, 4.01, 19.658], [6.141, 3.936, 21.738], [1.986, 8.091, 21.737], [7.944, 7.215, 21.698], [3.79, 3.062, 21.699], [4.391, 7.859, 21.437], [0.239, 3.702, 21.441], [7.765, 1.361, 21.423], [3.612, 5.516, 21.421]]}, "structure_relaxed_in_r2scan": {"lattice_angstrom": [[8.308, 0.0, 0.0], [0.0, 8.308, 0.0], [-4.07, 4.021, 37.879]], "species": ["Pt", "Pt", "Si", "Si", "Si", "Si", "Pt", "Pt", "Pt", "Pt", "Si", "Si", "Si", "Si", "Pt", "Pt", "As", "As", "In", "In", "In", "In", "As", "As", "As", "As", "Ga", "Ga", "Ga", "Ga", "As", "As", "As", "As", "In", "In", "In", "In", "As", "As", "As", "As", "Ga", "Ga", "Ga", "Ga", "As", "As", "As", "As", "In", "In", "In", "In", "As", "As", "As", "As", "Ga", "Ga", "Ga", "Ga", "As", "As", "As", "As", "In", "In", "In", "In", "As", "As", "As", "As", "Ga", "Ga", "Ga", "Ga", "As", "As", "Pt", "Pt", "Ga", "Si", "Si", "Pt", "Si", "Pt", "Pt", "Pt", "Si", "Si", "Si", "Si", "Pt", "Pt", "Si", "Si", "Pt", "Pt", "Si", "Si", "Pt", "Pt", "Pt", "Pt", "Si", "Si", "Si", "Si", "Pt", "Pt", "Si", "Si", "Pt", "Pt", "Si", "Si", "Pt", "Pt", "Pt", "Pt", "Si", "Si", "Si", "Si", "Pt", "Pt"], "cartesian_positions_angstrom": [[1.785, 4.113, -14.767], [5.937, 8.265, -14.765], [1.029, 1.757, -14.56], [1.65, 6.605, -14.338], [5.18, 5.907, -14.561], [5.803, 2.447, -14.342], [3.45, 1.641, -14.186], [7.605, 5.8, -14.188], [7.602, 1.587, -12.982], [3.447, 5.74, -12.983], [4.325, 8.019, -12.874], [0.174, 3.866, -12.877], [3.817, 3.409, -12.705], [7.975, 7.564, -12.704], [1.925, 8.192, -12.384], [6.079, 4.038, -12.391], [1.956, 4.085, -11.301], [6.111, 8.242, -11.306], [2.067, 1.535, -10.247], [6.221, 5.689, -10.252], [6.255, 2.436, -10.225], [2.1, 6.589, -10.222], [4.141, 2.086, -8.661], [8.293, 6.238, -8.661], [0.023, 2.092, -8.639], [4.178, 6.246, -8.64], [-0.054, 0.004, -7.289], [8.358, 4.174, -7.282], [4.205, 0.021, -7.282], [4.102, 4.159, -7.288], [6.232, 8.309, -5.888], [6.229, 4.155, -5.947], [2.075, 0.001, -5.948], [2.078, 4.156, -5.888], [6.231, 6.231, -4.323], [6.231, 2.077, -4.323], [2.077, 6.231, -4.323], [2.077, 2.077, -4.323], [0.0, 6.231, -2.726], [8.308, 2.077, -2.726], [4.154, 6.231, -2.726], [4.154, 2.077, -2.726], [0.0, 0.0, -1.363], [8.308, 4.154, -1.363], [4.154, 0.0, -1.363], [4.154, 4.154, -1.363], [6.231, 8.308, 0.0], [6.231, 4.154, 0.0], [2.077, 0.0, 0.0], [2.077, 4.154, 0.0], [6.231, 6.231, 1.597], [6.231, 2.077, 1.597], [2.077, 6.231, 1.597], [2.077, 2.077, 1.597], [0.0, 6.231, 3.195], [8.308, 2.077, 3.195], [4.154, 6.231, 3.195], [4.154, 2.077, 3.195], [0.0, 0.0, 4.557], [8.308, 4.154, 4.557], [4.154, 0.0, 4.557], [4.154, 4.154, 4.557], [6.229, 8.3, 5.951], [6.229, 4.157, 5.886], [2.078, -0.006, 5.884], [2.077, 4.144, 5.951], [6.243, 2.124, 7.506], [2.081, 6.274, 7.511], [2.075, 2.015, 7.519], [6.215, 6.177, 7.529], [4.164, 2.079, 9.105], [0.002, 6.226, 9.103], [-0.002, 2.044, 9.113], [4.139, 6.217, 9.135], [0.311, 4.149, 10.466], [4.465, 0.019, 10.503], [3.687, 4.12, 10.518], [7.795, 8.276, 10.51], [6.213, 3.953, 11.331], [2.007, 8.183, 11.332], [1.97, 4.001, 12.351], [6.135, 8.213, 12.378], [5.325, 5.873, 12.65], [1.317, 1.745, 12.736], [1.72, 6.393, 12.886], [7.797, 5.5, 12.958], [5.927, 2.238, 12.911], [3.644, 1.369, 13.014], [7.856, 1.366, 14.227], [3.551, 5.549, 14.312], [0.325, 3.739, 14.347], [4.468, 7.857, 14.338], [7.907, 7.258, 14.504], [3.799, 3.14, 14.554], [1.977, 8.045, 14.764], [6.163, 3.855, 14.774], [5.891, 2.224, 16.427], [1.734, 6.384, 16.408], [7.691, 5.624, 16.427], [3.547, 1.476, 16.461], [1.092, 1.63, 16.159], [5.237, 5.783, 16.123], [6.087, 8.134, 16.053], [1.924, 3.965, 16.086], [6.17, 3.899, 18.219], [2.021, 8.04, 18.216], [7.939, 7.236, 18.155], [3.786, 3.089, 18.178], [4.445, 7.881, 17.905], [0.28, 3.727, 17.923], [7.783, 1.348, 17.871], [3.641, 5.504, 17.874], [5.888, 2.287, 19.955], [1.736, 6.443, 19.955], [7.675, 5.633, 20.017], [3.514, 1.484, 20.026], [1.098, 1.622, 19.71], [5.257, 5.782, 19.716], [6.039, 8.158, 19.637], [1.882, 4.008, 19.649], [6.145, 3.938, 21.81], [1.992, 8.09, 21.811], [7.952, 7.227, 21.757], [3.798, 3.078, 21.759], [4.391, 7.877, 21.451], [0.233, 3.719, 21.454], [7.772, 1.367, 21.416], [3.619, 5.526, 21.418]]}}, {"contact_face": "(001)", "contact_strains_percent": [4.7, -2.4], "area_angstrom2": 103.5, "formula": "As42Ga25In26Pt61Si50", "electron_barrier_eV": -0.04, "hole_barrier_eV": 0.56, "interface_energy_J_per_m2": 0.83, "depth_of_the_deepest_atom_whose_bonding_differs_from_the_bulks_angstrom": 4.4, "k_mesh": [4, 2, 1], "largest_force_eV_per_angstrom": 0.094, "relaxation_settled": true, "thickest_mixed_layer_angstrom": 1.5, "contact_atoms": 111, "contact_atoms_over_3.6_angstrom_from_the_semiconductors": 77, "structure_from_the_learned_potential": {"lattice_angstrom": [[4.154, 4.154, 0.0], [-12.462, 12.462, 0.0], [-3.216, -0.086, 39.464]], "species": ["Pt", "Pt", "Pt", "Pt", "Pt", "Si", "Si", "Si", "Si", "Si", "Si", "Si", "Si", "Si", "Si", "Pt", "Pt", "Pt", "Pt", "Pt", "Pt", "Pt", "Pt", "Pt", "Pt", "In", "In", "In", "In", "In", "In", "In", "In", "As", "As", "As", "As", "As", "As", "Ga", "Ga", "Ga", "Ga", "Ga", "Ga", "As", "As", "As", "As", "As", "As", "In", "In", "In", "In", "In", "In", "As", "As", "As", "As", "As", "As", "Ga", "Ga", "Ga", "Ga", "Ga", "Ga", "As", "As", "As", "As", "As", "As", "In", "In", "In", "In", "In", "In", "As", "As", "As", "As", "As", "As", "Ga", "Ga", "Ga", "Ga", "Ga", "Ga", "As", "As", "As", "As", "As", "As", "In", "In", "In", "In", "In", "In", "As", "As", "As", "As", "As", "As", "Pt", "Ga", "Ga", "Ga", "Ga", "Ga", "Ga", "Ga", "Pt", "Pt", "Pt", "Pt", "Pt", "Pt", "Pt", "Pt", "Pt", "Pt", "Si", "Si", "Si", "Si", "Si", "Si", "Si", "Si", "Si", "Si", "Pt", "Pt", "Pt", "Pt", "Pt", "Pt", "Pt", "Pt", "Pt", "Pt", "Si", "Si", "Si", "Si", "Si", "Si", "Si", "Si", "Si", "Si", "Pt", "Pt", "Pt", "Pt", "Pt", "Pt", "Pt", "Pt", "Pt", "Pt", "Si", "Si", "Si", "Si", "Si", "Si", "Si", "Si", "Si", "Si", "Pt", "Pt", "Pt", "Pt", "Pt", "Pt", "Pt", "Pt", "Pt", "Pt", "Si", "Si", "Si", "Si", "Si", "Si", "Si", "Si", "Si", "Si", "Pt", "Pt", "Pt", "Pt", "Pt"], "cartesian_positions_angstrom": [[-1.821, 7.897, -15.142], [-6.7, 12.733, -15.083], [-9.212, 15.484, -15.079], [0.626, 5.522, -15.075], [-4.382, 10.423, -15.103], [-3.404, 3.859, -14.319], [-8.434, 8.835, -14.318], [-10.801, 11.435, -14.271], [-5.843, 6.406, -14.385], [-0.842, 1.459, -14.315], [-3.11, 6.65, -13.355], [-10.414, 14.342, -13.362], [-8.146, 11.607, -13.271], [-0.488, 4.304, -13.296], [-5.188, 9.716, -12.98], [-7.912, 14.068, -12.918], [-2.882, 9.141, -12.856], [1.913, 4.365, -12.794], [-0.707, 6.776, -12.735], [-5.801, 11.988, -12.42], [-2.561, 4.551, -12.171], [-5.148, 7.419, -12.358], [-7.426, 9.505, -12.259], [-10.156, 12.337, -12.109], [-0.005, 2.232, -12.203], [-3.346, 11.228, -11.048], [-8.545, 16.106, -11.176], [-0.896, 9.049, -11.019], [1.683, 6.337, -10.799], [-5.948, 14.123, -10.709], [-6.353, 10.636, -10.008], [-1.853, 5.992, -10.068], [-10.368, 13.81, -9.885], [-0.18, 2.081, -8.808], [-4.164, 6.175, -8.778], [-8.11, 14.573, -8.729], [-8.494, 10.399, -8.588], [-4.126, 10.452, -8.646], [0.223, 6.19, -8.577], [-8.318, 8.327, -7.244], [-8.376, 12.498, -7.243], [-4.084, 4.175, -7.286], [-4.158, 8.273, -7.356], [-0.048, 0.035, -7.335], [0.059, 4.07, -7.301], [-6.264, 12.466, -5.918], [-10.45, 12.488, -5.92], [-2.061, 8.294, -5.97], [-6.215, 8.317, -5.935], [2.094, 4.131, -5.914], [-2.022, 4.156, -5.92], [-6.231, 10.385, -4.323], [-10.385, 10.385, -4.323], [-2.077, 6.231, -4.323], [-6.231, 6.231, -4.323], [2.077, 2.077, -4.323], [-2.077, 2.077, -4.323], [-4.154, 10.385, -2.726], [-8.308, 10.385, -2.726], [0.0, 6.231, -2.726], [-4.154, 6.231, -2.726], [-8.308, 14.54, -2.726], [0.0, 2.077, -2.726], [-8.308, 8.308, -1.363], [-8.308, 12.462, -1.363], [-4.154, 4.154, -1.363], [-4.154, 8.308, -1.363], [0.0, 0.0, -1.363], [0.0, 4.154, -1.363], [-6.231, 12.462, 0.0], [-10.385, 12.462, 0.0], [-2.077, 8.308, 0.0], [-6.231, 8.308, 0.0], [2.077, 4.154, 0.0], [-2.077, 4.154, 0.0], [-6.231, 10.385, 1.597], [-10.385, 10.385, 1.597], [-2.077, 6.231, 1.597], [-6.231, 6.231, 1.597], [2.077, 2.077, 1.597], [-2.077, 2.077, 1.597], [-4.154, 10.385, 3.195], [-8.308, 10.385, 3.195], [0.0, 6.231, 3.195], [-4.154, 6.231, 3.195], [-8.308, 14.54, 3.195], [0.0, 2.077, 3.195], [-8.308, 8.308, 4.557], [-8.308, 12.462, 4.557], [-4.154, 4.154, 4.557], [-4.154, 8.308, 4.557], [0.0, 0.0, 4.557], [0.0, 4.154, 4.557], [-6.24, 12.466, 5.917], [-10.353, 12.411, 5.957], [-2.081, 8.283, 5.921], [-6.258, 8.279, 5.901], [2.088, 4.189, 5.97], [-2.08, 4.147, 5.972], [-6.399, 10.357, 7.435], [-2.159, 10.356, 7.487], [-10.215, 14.528, 7.496], [-1.977, 6.236, 7.55], [-6.306, 14.486, 7.594], [1.992, 6.262, 7.646], [-4.174, 6.518, 8.95], [0.138, 2.031, 8.987], [-8.305, 14.366, 9.334], [-0.086, 6.293, 9.412], [-3.887, 10.835, 9.51], [-8.85, 9.94, 9.716], [-6.384, 10.473, 9.983], [-4.462, 8.564, 10.23], [0.53, 4.056, 10.263], [-8.607, 12.21, 10.514], [0.498, 0.884, 11.142], [-4.483, 5.723, 11.241], [-7.05, 8.353, 11.262], [-2.198, 3.191, 11.358], [-0.571, 7.38, 11.856], [-8.051, 15.075, 11.871], [-5.414, 12.51, 11.833], [-2.874, 9.841, 11.897], [2.181, 4.876, 11.996], [-9.892, 12.871, 12.588], [-4.974, 7.891, 12.655], [-0.0, 3.013, 12.675], [-7.38, 10.581, 12.658], [-2.455, 5.321, 12.728], [-7.422, 13.052, 13.114], [2.485, 2.827, 13.183], [-2.48, 7.864, 13.184], [0.082, 5.45, 13.195], [-4.94, 10.5, 13.138], [-8.807, 9.144, 13.985], [-3.915, 4.003, 14.066], [-11.336, 11.557, 14.04], [-6.345, 6.517, 14.108], [-1.307, 1.583, 14.182], [1.258, 1.664, 14.894], [-6.164, 9.207, 14.88], [-8.644, 11.717, 14.877], [-3.72, 6.675, 14.906], [-1.158, 4.174, 14.969], [-6.584, 13.79, 15.417], [3.35, 3.753, 15.506], [0.861, 6.292, 15.484], [-1.637, 8.745, 15.486], [-4.141, 11.349, 15.408], [-9.237, 13.612, 16.218], [0.764, 3.619, 16.256], [-1.776, 6.115, 16.235], [-4.263, 8.618, 16.207], [-6.736, 11.129, 16.201], [-9.455, 10.899, 17.084], [0.5, 0.895, 17.142], [-1.972, 3.4, 17.152], [-4.485, 5.882, 17.128], [-6.977, 8.408, 17.089], [-7.933, 14.91, 17.804], [2.033, 4.96, 17.824], [-0.467, 7.438, 17.809], [-2.981, 9.947, 17.77], [-5.457, 12.439, 17.785], [-10.006, 12.817, 18.488], [-0.014, 2.842, 18.523], [-2.531, 5.344, 18.505], [-5.042, 7.838, 18.472], [-7.534, 10.328, 18.473], [-7.408, 12.954, 19.151], [2.599, 3.007, 19.191], [0.099, 5.507, 19.19], [-2.414, 7.998, 19.143], [-4.916, 10.477, 19.149], [-11.337, 11.537, 20.083], [-1.341, 1.576, 20.106], [-3.847, 4.05, 20.084], [-6.349, 6.538, 20.059], [-8.86, 9.024, 20.077], [-8.711, 11.622, 20.765], [1.33, 1.688, 20.812], [-1.178, 4.204, 20.803], [-3.703, 6.682, 20.754], [-6.209, 9.158, 20.764], [-6.694, 13.727, 21.423], [3.362, 3.822, 21.462], [0.889, 6.297, 21.458], [-1.643, 8.747, 21.422], [-4.124, 11.231, 21.424], [-9.229, 13.56, 22.183], [0.79, 3.673, 22.142], [-1.755, 6.161, 22.139], [-4.272, 8.612, 22.126], [-6.762, 11.098, 22.095], [-9.51, 10.756, 23.022], [0.559, 0.9, 23.112], [-1.972, 3.449, 23.085], [-4.502, 5.885, 23.006], [-7.032, 8.373, 23.069], [-7.985, 14.926, 23.786], [2.069, 5.007, 23.791], [-0.454, 7.452, 23.772], [-2.953, 9.899, 23.753], [-5.542, 12.359, 23.697]]}, "structure_relaxed_in_r2scan": {"lattice_angstrom": [[4.154, 4.154, 0.0], [-12.462, 12.462, 0.0], [-3.225, -0.062, 39.419]], "species": ["Pt", "Pt", "Pt", "Pt", "Pt", "Si", "Si", "Si", "Si", "Si", "Si", "Si", "Si", "Si", "Si", "Pt", "Pt", "Pt", "Pt", "Pt", "Pt", "Pt", "Pt", "Pt", "Pt", "In", "In", "In", "In", "In", "In", "In", "In", "As", "As", "As", "As", "As", "As", "Ga", "Ga", "Ga", "Ga", "Ga", "Ga", "As", "As", "As", "As", "As", "As", "In", "In", "In", "In", "In", "In", "As", "As", "As", "As", "As", "As", "Ga", "Ga", "Ga", "Ga", "Ga", "Ga", "As", "As", "As", "As", "As", "As", "In", "In", "In", "In", "In", "In", "As", "As", "As", "As", "As", "As", "Ga", "Ga", "Ga", "Ga", "Ga", "Ga", "As", "As", "As", "As", "As", "As", "In", "In", "In", "In", "In", "In", "As", "As", "As", "As", "As", "As", "Pt", "Ga", "Ga", "Ga", "Ga", "Ga", "Ga", "Ga", "Pt", "Pt", "Pt", "Pt", "Pt", "Pt", "Pt", "Pt", "Pt", "Pt", "Si", "Si", "Si", "Si", "Si", "Si", "Si", "Si", "Si", "Si", "Pt", "Pt", "Pt", "Pt", "Pt", "Pt", "Pt", "Pt", "Pt", "Pt", "Si", "Si", "Si", "Si", "Si", "Si", "Si", "Si", "Si", "Si", "Pt", "Pt", "Pt", "Pt", "Pt", "Pt", "Pt", "Pt", "Pt", "Pt", "Si", "Si", "Si", "Si", "Si", "Si", "Si", "Si", "Si", "Si", "Pt", "Pt", "Pt", "Pt", "Pt", "Pt", "Pt", "Pt", "Pt", "Pt", "Si", "Si", "Si", "Si", "Si", "Si", "Si", "Si", "Si", "Si", "Pt", "Pt", "Pt", "Pt", "Pt"], "cartesian_positions_angstrom": [[-1.813, 7.911, -15.132], [-6.716, 12.765, -15.068], [-9.2, 15.451, -15.068], [0.648, 5.51, -15.053], [-4.378, 10.341, -15.121], [-3.363, 3.834, -14.327], [-8.447, 8.81, -14.301], [-10.78, 11.408, -14.259], [-5.862, 6.307, -14.415], [-0.845, 1.407, -14.312], [-3.084, 6.623, -13.382], [-10.391, 14.315, -13.336], [-8.115, 11.579, -13.296], [-0.473, 4.312, -13.307], [-5.162, 9.72, -12.956], [-7.907, 14.066, -12.909], [-2.881, 9.12, -12.807], [1.944, 4.335, -12.747], [-0.689, 6.776, -12.716], [-5.77, 11.98, -12.417], [-2.536, 4.532, -12.202], [-5.141, 7.381, -12.431], [-7.391, 9.493, -12.286], [-10.075, 12.315, -12.098], [-0.002, 2.245, -12.229], [-3.325, 11.229, -11.053], [-8.478, 16.101, -11.21], [-0.842, 9.045, -11.032], [1.705, 6.34, -10.769], [-6.036, 14.095, -10.674], [-6.356, 10.649, -10.02], [-1.871, 5.91, -10.06], [-10.399, 13.795, -9.872], [-0.184, 2.09, -8.76], [-4.176, 6.191, -8.754], [-8.148, 14.571, -8.716], [-8.509, 10.415, -8.608], [-4.122, 10.443, -8.652], [0.208, 6.193, -8.568], [-8.326, 8.334, -7.263], [-8.383, 12.494, -7.24], [-4.096, 4.184, -7.282], [-4.174, 8.278, -7.351], [-0.053, 0.034, -7.323], [0.05, 4.08, -7.285], [-6.268, 12.467, -5.919], [-10.452, 12.483, -5.91], [-2.078, 8.295, -5.962], [-6.228, 8.322, -5.929], [2.085, 4.134, -5.9], [-2.031, 4.158, -5.91], [-6.231, 10.385, -4.323], [-10.385, 10.385, -4.323], [-2.077, 6.231, -4.323], [-6.231, 6.231, -4.323], [2.077, 2.077, -4.323], [-2.077, 2.077, -4.323], [-4.154, 10.385, -2.726], [-8.308, 10.385, -2.726], [0.0, 6.231, -2.726], [-4.154, 6.231, -2.726], [-8.308, 14.54, -2.726], [0.0, 2.077, -2.726], [-8.308, 8.308, -1.363], [-8.308, 12.462, -1.363], [-4.154, 4.154, -1.363], [-4.154, 8.308, -1.363], [0.0, 0.0, -1.363], [0.0, 4.154, -1.363], [-6.231, 12.462, 0.0], [-10.385, 12.462, 0.0], [-2.077, 8.308, 0.0], [-6.231, 8.308, 0.0], [2.077, 4.154, 0.0], [-2.077, 4.154, 0.0], [-6.231, 10.385, 1.597], [-10.385, 10.385, 1.597], [-2.077, 6.231, 1.597], [-6.231, 6.231, 1.597], [2.077, 2.077, 1.597], [-2.077, 2.077, 1.597], [-4.154, 10.385, 3.195], [-8.308, 10.385, 3.195], [0.0, 6.231, 3.195], [-4.154, 6.231, 3.195], [-8.308, 14.54, 3.195], [0.0, 2.077, 3.195], [-8.308, 8.308, 4.557], [-8.308, 12.462, 4.557], [-4.154, 4.154, 4.557], [-4.154, 8.308, 4.557], [0.0, 0.0, 4.557], [0.0, 4.154, 4.557], [-6.244, 12.44, 5.905], [-10.35, 12.419, 5.916], [-2.092, 8.319, 5.934], [-6.265, 8.28, 5.896], [2.087, 4.215, 5.951], [-2.078, 4.151, 5.97], [-6.551, 10.339, 7.441], [-2.166, 10.4, 7.544], [-10.187, 14.539, 7.456], [-1.966, 6.256, 7.556], [-6.189, 14.481, 7.542], [2.018, 6.269, 7.678], [-4.155, 6.541, 8.986], [0.19, 1.994, 8.979], [-8.214, 14.567, 9.236], [-0.071, 6.243, 9.398], [-3.874, 10.913, 9.604], [-8.81, 10.192, 9.724], [-6.34, 10.534, 9.979], [-4.468, 8.601, 10.242], [0.599, 4.02, 10.254], [-8.845, 12.52, 10.366], [0.415, 0.802, 11.124], [-4.506, 5.661, 11.238], [-6.985, 8.408, 11.267], [-2.196, 3.202, 11.442], [-0.561, 7.327, 11.854], [-8.033, 14.97, 11.908], [-5.345, 12.447, 11.856], [-2.857, 9.804, 11.923], [2.155, 4.831, 12.03], [-9.939, 12.868, 12.568], [-4.95, 7.855, 12.668], [-0.023, 2.957, 12.678], [-7.409, 10.561, 12.691], [-2.49, 5.35, 12.756], [-7.386, 12.974, 13.084], [2.496, 2.818, 13.21], [-2.458, 7.845, 13.188], [0.051, 5.4, 13.184], [-4.943, 10.447, 13.118], [-8.773, 9.104, 13.992], [-3.896, 3.98, 14.056], [-11.296, 11.525, 14.037], [-6.314, 6.502, 14.098], [-1.304, 1.526, 14.188], [1.232, 1.677, 14.91], [-6.144, 9.231, 14.927], [-8.669, 11.74, 14.899], [-3.733, 6.698, 14.957], [-1.166, 4.176, 15.001], [-6.535, 13.749, 15.38], [3.421, 3.7, 15.506], [0.891, 6.279, 15.465], [-1.611, 8.732, 15.454], [-4.085, 11.324, 15.386], [-9.248, 13.636, 16.204], [0.77, 3.63, 16.243], [-1.771, 6.119, 16.226], [-4.253, 8.638, 16.221], [-6.746, 11.147, 16.196], [-9.468, 10.897, 17.08], [0.483, 0.892, 17.143], [-1.986, 3.377, 17.158], [-4.495, 5.87, 17.14], [-6.982, 8.398, 17.104], [-7.901, 14.866, 17.816], [2.064, 4.93, 17.801], [-0.467, 7.434, 17.801], [-2.959, 9.934, 17.767], [-5.433, 12.425, 17.77], [-10.031, 12.829, 18.466], [-0.021, 2.856, 18.517], [-2.528, 5.339, 18.495], [-5.044, 7.834, 18.477], [-7.553, 10.34, 18.464], [-7.392, 12.92, 19.138], [2.609, 2.981, 19.163], [0.106, 5.485, 19.149], [-2.419, 7.981, 19.13], [-4.92, 10.464, 19.12], [-11.311, 11.526, 20.086], [-1.312, 1.57, 20.089], [-3.827, 4.047, 20.075], [-6.334, 6.541, 20.067], [-8.838, 9.03, 20.073], [-8.734, 11.659, 20.753], [1.329, 1.71, 20.811], [-1.169, 4.221, 20.81], [-3.692, 6.684, 20.758], [-6.212, 9.178, 20.754], [-6.656, 13.708, 21.401], [3.386, 3.811, 21.422], [0.921, 6.279, 21.401], [-1.616, 8.743, 21.39], [-4.123, 11.225, 21.385], [-9.223, 13.58, 22.159], [0.797, 3.685, 22.123], [-1.739, 6.172, 22.113], [-4.26, 8.628, 22.085], [-6.778, 11.113, 22.065], [-9.52, 10.785, 23.022], [0.542, 0.897, 23.082], [-1.98, 3.438, 23.08], [-4.502, 5.888, 23.0], [-7.035, 8.349, 23.034], [-7.975, 14.915, 23.752], [2.07, 4.994, 23.774], [-0.421, 7.415, 23.723], [-2.938, 9.892, 23.717], [-5.573, 12.312, 23.709]]}}, {"contact_face": "(100)", "contact_strains_percent": [2.1, -5.6], "area_angstrom2": 103.5, "formula": "As52Ga24In33Pt50Si40", "electron_barrier_eV": 0.02, "hole_barrier_eV": 0.5, "interface_energy_J_per_m2": 0.77, "rough_electron_barriers_at_the_semiconductors_upper_and_lower_faces_from_the_field_in_its_middle_eV": [-0.04, 0.08], "k_mesh": [4, 2, 1], "largest_force_eV_per_angstrom": 0.097, "relaxation_settled": true, "thickest_mixed_layer_angstrom": 0.0, "contact_atoms": 90, "contact_atoms_over_3.6_angstrom_from_the_semiconductors": 59, "structure_from_the_learned_potential": {"lattice_angstrom": [[4.154, 8.308, 0.0], [-8.308, 8.308, 0.0], [2.273, 1.497, 40.066]], "species": ["Pt", "Pt", "Pt", "Pt", "Pt", "Pt", "Pt", "Pt", "Pt", "Pt", "Si", "Si", "Si", "Si", "Si", "Si", "Si", "Si", "Si", "Si", "Pt", "Pt", "Pt", "Pt", "Pt", "Pt", "Pt", "Pt", "Pt", "Pt", "As", "As", "As", "In", "In", "In", "In", "In", "As", "In", "As", "As", "As", "As", "As", "As", "In", "Ga", "Ga", "Ga", "Ga", "Ga", "Ga", "As", "As", "As", "As", "As", "As", "In", "In", "In", "In", "In", "In", "As", "As", "As", "As", "As", "As", "Ga", "Ga", "Ga", "Ga", "Ga", "Ga", "As", "As", "As", "As", "As", "As", "In", "In", "In", "In", "In", "In", "As", "As", "As", "As", "As", "As", "Ga", "Ga", "Ga", "Ga", "Ga", "Ga", "As", "As", "As", "As", "As", "As", "In", "In", "In", "In", "In", "In", "As", "As", "As", "As", "As", "As", "Ga", "Ga", "Ga", "Ga", "Ga", "Ga", "As", "As", "As", "As", "As", "As", "In", "In", "In", "In", "In", "In", "In", "In", "Pt", "Pt", "Pt", "Pt", "Pt", "Pt", "Pt", "Pt", "Pt", "Pt", "Si", "Si", "Si", "Si", "Si", "Si", "Si", "Si", "Si", "Si", "Pt", "Pt", "Pt", "Pt", "Pt", "Pt", "Pt", "Pt", "Pt", "Pt", "Si", "Si", "Si", "Si", "Si", "Si", "Si", "Si", "Si", "Si", "Pt", "Pt", "Pt", "Pt", "Pt", "Pt", "Pt", "Pt", "Pt", "Pt", "Si", "Si", "Si", "Si", "Si", "Si", "Si", "Si", "Si", "Si"], "cartesian_positions_angstrom": [[-0.642, 6.424, -15.96], [-7.312, 8.114, -15.92], [0.154, 3.11, -15.903], [-1.498, 9.79, -15.915], [-3.78, 3.75, -15.895], [-5.469, 10.408, -15.867], [2.059, 5.389, -15.846], [-4.625, 7.078, -15.87], [-2.316, 13.085, -15.841], [1.183, 8.769, -15.774], [2.941, 7.481, -14.805], [-3.679, 9.122, -14.809], [-2.811, 5.851, -14.759], [-4.49, 12.429, -14.715], [-2.024, 2.423, -14.636], [0.546, 5.113, -14.002], [-6.944, 10.024, -13.916], [-6.157, 6.6, -13.983], [-1.059, 11.64, -13.904], [-0.012, 8.619, -13.685], [-1.089, 6.531, -13.144], [-3.062, 4.065, -13.181], [-7.914, 8.016, -13.141], [-2.044, 9.626, -13.131], [2.709, 5.768, -13.019], [-0.31, 3.144, -13.05], [-4.756, 10.596, -13.075], [-3.965, 7.263, -13.098], [-2.9, 12.906, -12.956], [1.917, 9.398, -12.519], [-6.467, 12.012, -11.837], [-5.775, 8.525, -11.796], [1.046, 7.148, -11.713], [-4.79, 5.216, -11.358], [-3.804, 14.633, -11.015], [-2.226, 7.96, -11.051], [-1.572, 4.559, -10.97], [-2.567, 11.038, -10.852], [2.043, 10.382, -10.143], [-6.324, 10.291, -9.792], [-1.987, 6.376, -9.006], [-0.126, 10.497, -8.906], [-4.404, 6.16, -8.749], [-4.01, 10.441, -8.653], [-4.491, 14.51, -8.535], [-0.26, 1.951, -8.486], [1.129, 6.317, -8.858], [0.007, 12.427, -7.322], [-4.16, 8.292, -7.314], [-4.137, 12.437, -7.209], [-0.09, -0.085, -7.14], [0.03, 4.22, -7.41], [-0.043, 8.4, -7.502], [-2.042, 12.46, -5.915], [-6.238, 8.315, -5.938], [2.07, 4.13, -5.914], [1.961, 8.312, -5.894], [-2.048, 4.172, -5.972], [-2.052, 8.313, -5.981], [-2.077, 10.385, -4.323], [-2.077, 14.54, -4.323], [-6.231, 10.385, -4.323], [2.077, 6.231, -4.323], [2.077, 10.385, -4.323], [-2.077, 6.231, -4.323], [0.0, 10.385, -2.726], [-4.154, 6.231, -2.726], [-4.154, 10.385, -2.726], [-4.154, 14.54, -2.726], [0.0, 2.077, -2.726], [0.0, 6.231, -2.726], [0.0, 12.462, -1.363], [-4.154, 8.308, -1.363], [-4.154, 12.462, -1.363], [0.0, 0.0, -1.363], [0.0, 4.154, -1.363], [0.0, 8.308, -1.363], [-2.077, 12.462, 0.0], [-6.231, 8.308, 0.0], [2.077, 4.154, 0.0], [2.077, 8.308, 0.0], [-2.077, 4.154, 0.0], [-2.077, 8.308, 0.0], [-2.077, 10.385, 1.597], [-2.077, 14.54, 1.597], [-6.231, 10.385, 1.597], [2.077, 6.231, 1.597], [2.077, 10.385, 1.597], [-2.077, 6.231, 1.597], [0.0, 10.385, 3.195], [-4.154, 6.231, 3.195], [-4.154, 10.385, 3.195], [-4.154, 14.54, 3.195], [0.0, 2.077, 3.195], [0.0, 6.231, 3.195], [0.0, 12.462, 4.557], [-4.154, 8.308, 4.557], [-4.154, 12.462, 4.557], [0.0, 0.0, 4.557], [0.0, 4.154, 4.557], [0.0, 8.308, 4.557], [-2.077, 12.458, 5.926], [-6.238, 8.303, 5.939], [2.075, 4.142, 5.929], [2.083, 8.307, 5.935], [-2.071, 4.158, 5.921], [-2.078, 8.3, 5.92], [-2.088, 10.374, 7.508], [-2.067, 6.232, 7.519], [-2.034, 2.091, 7.518], [2.076, 6.219, 7.519], [-2.094, 14.527, 7.532], [-6.27, 10.381, 7.538], [0.014, 10.366, 9.071], [-4.143, 6.204, 9.117], [-4.167, 10.366, 9.118], [-4.172, 14.511, 9.136], [-0.0, 6.224, 9.141], [-0.007, 2.14, 9.198], [-4.216, 8.282, 10.446], [0.023, 12.416, 10.442], [0.094, 8.312, 10.444], [4.132, 8.308, 10.46], [-4.238, 12.414, 10.506], [0.015, 4.235, 10.625], [-2.095, 12.448, 11.763], [-2.018, 8.433, 11.822], [-6.266, 8.332, 11.856], [-2.153, 3.915, 11.89], [2.129, 8.162, 11.938], [2.101, 4.254, 12.044], [-2.32, 14.455, 13.4], [-6.685, 10.436, 13.512], [-1.659, 10.564, 13.531], [-0.787, 7.041, 13.665], [2.074, 10.088, 13.722], [2.548, 6.291, 13.888], [-3.128, 4.876, 14.11], [-4.058, 8.285, 14.14], [0.146, 10.99, 15.559], [-0.132, 2.059, 15.612], [-3.542, 15.254, 15.649], [-4.9, 6.143, 15.661], [0.879, 7.78, 15.691], [-2.581, 12.077, 15.746], [-1.823, 8.854, 15.739], [1.71, 4.29, 15.754], [-0.954, 5.42, 15.758], [-5.757, 9.485, 15.874], [3.076, 8.372, 16.402], [-1.875, 3.368, 16.435], [-4.448, 13.263, 16.469], [-3.599, 10.155, 16.593], [-2.689, 6.793, 16.553], [0.795, 5.932, 17.307], [-6.0, 7.59, 17.327], [-0.917, 12.593, 17.317], [-0.094, 9.278, 17.372], [-6.819, 10.935, 17.46], [0.838, 11.322, 18.398], [-4.168, 6.34, 18.44], [1.68, 7.973, 18.452], [-0.648, 1.971, 18.483], [-3.958, 15.27, 18.488], [-5.793, 12.986, 18.529], [-5.002, 9.644, 18.571], [-2.293, 8.626, 18.547], [-1.456, 5.312, 18.536], [-3.127, 11.941, 18.565], [-7.214, 8.959, 19.491], [0.289, 3.998, 19.481], [-0.52, 7.318, 19.458], [-1.352, 10.648, 19.456], [-2.199, 13.967, 19.452], [-4.711, 11.458, 20.334], [2.775, 6.48, 20.308], [1.936, 9.807, 20.284], [-3.052, 4.816, 20.282], [-3.882, 8.127, 20.315], [-5.668, 9.419, 21.339], [1.816, 4.446, 21.331], [0.992, 7.78, 21.29], [0.161, 11.097, 21.284], [-4.822, 6.103, 21.303], [-0.04, 2.162, 21.379], [-0.856, 5.5, 21.363], [-1.687, 8.812, 21.376], [-2.514, 12.137, 21.382], [-3.347, 15.44, 21.373], [3.192, 8.438, 22.352], [-1.813, 3.457, 22.356], [-2.644, 6.766, 22.382], [-3.461, 10.098, 22.37], [-4.299, 13.414, 22.377], [-6.832, 10.914, 23.224], [0.674, 5.914, 23.21], [-0.134, 9.26, 23.203], [-0.987, 12.58, 23.216], [-5.951, 7.575, 23.213]]}, "structure_relaxed_in_r2scan": {"lattice_angstrom": [[4.154, 8.308, 0.0], [-8.308, 8.308, 0.0], [2.285, 1.507, 40.019]], "species": ["Pt", "Pt", "Pt", "Pt", "Pt", "Pt", "Pt", "Pt", "Pt", "Pt", "Si", "Si", "Si", "Si", "Si", "Si", "Si", "Si", "Si", "Si", "Pt", "Pt", "Pt", "Pt", "Pt", "Pt", "Pt", "Pt", "Pt", "Pt", "As", "As", "As", "In", "In", "In", "In", "In", "As", "In", "As", "As", "As", "As", "As", "As", "In", "Ga", "Ga", "Ga", "Ga", "Ga", "Ga", "As", "As", "As", "As", "As", "As", "In", "In", "In", "In", "In", "In", "As", "As", "As", "As", "As", "As", "Ga", "Ga", "Ga", "Ga", "Ga", "Ga", "As", "As", "As", "As", "As", "As", "In", "In", "In", "In", "In", "In", "As", "As", "As", "As", "As", "As", "Ga", "Ga", "Ga", "Ga", "Ga", "Ga", "As", "As", "As", "As", "As", "As", "In", "In", "In", "In", "In", "In", "As", "As", "As", "As", "As", "As", "Ga", "Ga", "Ga", "Ga", "Ga", "Ga", "As", "As", "As", "As", "As", "As", "In", "In", "In", "In", "In", "In", "In", "In", "Pt", "Pt", "Pt", "Pt", "Pt", "Pt", "Pt", "Pt", "Pt", "Pt", "Si", "Si", "Si", "Si", "Si", "Si", "Si", "Si", "Si", "Si", "Pt", "Pt", "Pt", "Pt", "Pt", "Pt", "Pt", "Pt", "Pt", "Pt", "Si", "Si", "Si", "Si", "Si", "Si", "Si", "Si", "Si", "Si", "Pt", "Pt", "Pt", "Pt", "Pt", "Pt", "Pt", "Pt", "Pt", "Pt", "Si", "Si", "Si", "Si", "Si", "Si", "Si", "Si", "Si", "Si"], "cartesian_positions_angstrom": [[-0.676, 6.42, -15.938], [-7.352, 8.119, -15.902], [0.134, 3.115, -15.914], [-1.521, 9.798, -15.902], [-3.793, 3.756, -15.86], [-5.47, 10.426, -15.898], [2.06, 5.418, -15.856], [-4.636, 7.053, -15.842], [-2.327, 13.092, -15.8], [1.156, 8.773, -15.756], [2.91, 7.518, -14.731], [-3.693, 9.15, -14.827], [-2.839, 5.839, -14.704], [-4.507, 12.44, -14.705], [-2.02, 2.421, -14.661], [0.51, 5.095, -14.038], [-6.977, 10.026, -13.981], [-6.146, 6.586, -13.939], [-1.082, 11.662, -13.868], [-0.031, 8.62, -13.646], [-1.096, 6.514, -13.148], [-3.085, 4.0, -13.163], [-7.857, 8.003, -13.115], [-2.047, 9.667, -13.139], [2.645, 5.734, -13.057], [-0.319, 3.132, -13.086], [-4.805, 10.598, -13.088], [-3.993, 7.366, -13.103], [-2.898, 12.888, -12.921], [1.974, 9.286, -12.558], [-6.51, 11.985, -11.825], [-5.74, 8.596, -11.776], [1.0, 7.091, -11.693], [-4.76, 5.28, -11.405], [-3.9, 14.577, -11.025], [-2.252, 7.965, -11.058], [-1.614, 4.518, -10.981], [-2.378, 11.009, -10.794], [2.075, 10.332, -10.158], [-6.293, 10.327, -9.744], [-2.045, 6.334, -9.064], [-0.104, 10.541, -8.914], [-4.447, 6.172, -8.749], [-3.966, 10.432, -8.645], [-4.564, 14.499, -8.54], [-0.234, 1.947, -8.466], [1.016, 6.321, -8.854], [0.012, 12.451, -7.326], [-4.156, 8.295, -7.301], [-4.136, 12.438, -7.207], [-0.085, -0.101, -7.141], [0.066, 4.203, -7.408], [0.022, 8.41, -7.529], [-2.04, 12.462, -5.916], [-6.239, 8.312, -5.932], [2.089, 4.124, -5.89], [1.985, 8.329, -5.866], [-2.037, 4.178, -5.979], [-2.029, 8.296, -6.0], [-2.077, 10.385, -4.323], [-2.077, 14.54, -4.323], [-6.231, 10.385, -4.323], [2.077, 6.231, -4.323], [2.077, 10.385, -4.323], [-2.077, 6.231, -4.323], [0.0, 10.385, -2.726], [-4.154, 6.231, -2.726], [-4.154, 10.385, -2.726], [-4.154, 14.54, -2.726], [0.0, 2.077, -2.726], [0.0, 6.231, -2.726], [0.0, 12.462, -1.363], [-4.154, 8.308, -1.363], [-4.154, 12.462, -1.363], [0.0, 0.0, -1.363], [0.0, 4.154, -1.363], [0.0, 8.308, -1.363], [-2.077, 12.462, 0.0], [-6.231, 8.308, 0.0], [2.077, 4.154, 0.0], [2.077, 8.308, 0.0], [-2.077, 4.154, 0.0], [-2.077, 8.308, 0.0], [-2.077, 10.385, 1.597], [-2.077, 14.54, 1.597], [-6.231, 10.385, 1.597], [2.077, 6.231, 1.597], [2.077, 10.385, 1.597], [-2.077, 6.231, 1.597], [0.0, 10.385, 3.195], [-4.154, 6.231, 3.195], [-4.154, 10.385, 3.195], [-4.154, 14.54, 3.195], [0.0, 2.077, 3.195], [0.0, 6.231, 3.195], [0.0, 12.462, 4.557], [-4.154, 8.308, 4.557], [-4.154, 12.462, 4.557], [0.0, 0.0, 4.557], [0.0, 4.154, 4.557], [0.0, 8.308, 4.557], [-2.076, 12.462, 5.922], [-6.238, 8.302, 5.935], [2.073, 4.139, 5.918], [2.083, 8.314, 5.93], [-2.075, 4.167, 5.916], [-2.08, 8.301, 5.914], [-2.088, 10.375, 7.505], [-2.07, 6.238, 7.526], [-2.035, 2.101, 7.52], [2.075, 6.217, 7.51], [-2.096, 14.528, 7.54], [-6.273, 10.381, 7.541], [0.008, 10.376, 9.066], [-4.146, 6.217, 9.126], [-4.167, 10.378, 9.115], [-4.185, 14.496, 9.13], [0.004, 6.238, 9.133], [-0.008, 2.151, 9.193], [-4.234, 8.303, 10.455], [0.02, 12.423, 10.449], [0.079, 8.326, 10.448], [4.104, 8.3, 10.441], [-4.239, 12.414, 10.528], [0.023, 4.258, 10.629], [-2.095, 12.467, 11.774], [-2.036, 8.474, 11.847], [-6.312, 8.352, 11.808], [-2.131, 3.925, 11.854], [2.106, 8.171, 11.927], [2.098, 4.253, 12.062], [-2.313, 14.512, 13.382], [-6.707, 10.403, 13.499], [-1.647, 10.585, 13.561], [-0.824, 7.052, 13.706], [2.118, 10.132, 13.691], [2.559, 6.316, 13.89], [-3.134, 4.855, 14.092], [-4.06, 8.258, 14.195], [0.157, 10.956, 15.554], [-0.127, 2.058, 15.637], [-3.573, 15.219, 15.659], [-4.924, 6.068, 15.663], [0.882, 7.758, 15.71], [-2.626, 11.992, 15.798], [-1.845, 8.811, 15.788], [1.728, 4.299, 15.784], [-0.963, 5.4, 15.779], [-5.724, 9.551, 15.862], [3.08, 8.375, 16.378], [-1.881, 3.355, 16.399], [-4.429, 13.246, 16.532], [-3.582, 10.083, 16.652], [-2.716, 6.749, 16.483], [0.78, 5.918, 17.328], [-5.986, 7.598, 17.266], [-0.931, 12.569, 17.317], [-0.096, 9.276, 17.379], [-6.814, 10.939, 17.482], [0.836, 11.323, 18.373], [-4.176, 6.339, 18.41], [1.685, 7.967, 18.423], [-0.627, 1.973, 18.478], [-3.935, 15.274, 18.46], [-5.792, 13.001, 18.545], [-5.016, 9.625, 18.57], [-2.262, 8.648, 18.582], [-1.428, 5.334, 18.542], [-3.12, 11.95, 18.602], [-7.216, 8.955, 19.486], [0.29, 4.0, 19.486], [-0.51, 7.328, 19.467], [-1.345, 10.66, 19.475], [-2.203, 13.983, 19.447], [-4.73, 11.453, 20.327], [2.776, 6.492, 20.287], [1.932, 9.807, 20.244], [-3.053, 4.816, 20.248], [-3.884, 8.117, 20.294], [-5.658, 9.4, 21.328], [1.81, 4.434, 21.335], [0.997, 7.786, 21.275], [0.179, 11.087, 21.272], [-4.818, 6.088, 21.27], [-0.032, 2.151, 21.339], [-0.862, 5.503, 21.359], [-1.682, 8.818, 21.379], [-2.512, 12.132, 21.37], [-3.333, 15.455, 21.348], [3.205, 8.446, 22.36], [-1.792, 3.449, 22.348], [-2.642, 6.765, 22.376], [-3.457, 10.088, 22.375], [-4.294, 13.43, 22.347], [-6.844, 10.916, 23.189], [0.667, 5.933, 23.172], [-0.131, 9.269, 23.176], [-0.969, 12.608, 23.171], [-5.933, 7.577, 23.185]]}}], "notes_on_the_results": {"notes": ["at electron barriers under 0.17 eV the Fermi level is inside r²SCAN's own conduction band, whose electrons may hold the barrier up", "the search could add or remove atoms at the chemical potentials given, as if from a reservoir, and the interface energy includes what that gained; had the two crystals been their only source, with pure elements left over or the alloy's proportions shifted, the same cells would give 1.35 J/m², or less if those elements reacted in turn", "along (001) this ordered alloy is a stack of pure planes, and the search tried only three of each face's four endings, so which parent compound's layer meets the contact, and a surplus of up to a plane, may come from that limit or from only a slight preference", "the calculated gap is 0.2 to 0.4 eV narrower than the measured one"]}, "run_times": ["structure search with the learned potential PET-MAD, 6 runs (128 to 218 atoms): 474 to 879 s each on 16 vCPUs (Intel Xeon).", "r²SCAN relaxation in our DFT code, 3 runs (199 to 218 atoms): 199 to 432 s each on 60 vCPUs (AMD EPYC).", "r²SCAN single point in our DFT code (218 atoms): 696 s on 60 vCPUs (AMD EPYC).", "r²SCAN relaxation in our DFT code (128 atoms): 135 s on 16 vCPUs (Intel Xeon).", "r²SCAN single point in our DFT code (128 atoms): 265 s on 16 vCPUs (Intel Xeon).", "r²SCAN single point in our DFT code, 2 runs (199 to 204 atoms): 158 to 181 s each on 60 vCPUs (AMD EPYC)."]}